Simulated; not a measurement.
{"formula": "InAl3(BO3)4", "space_group": "R32", "property": "phonon spectrum", "method": {"name": "harmonic phonons by finite displacements in r²SCAN", "program": "The DFT code for the forces and phonopy 4.13 for the interpolation, with our own scripts for the force constants and sums", "known_error": "In our tests of r²SCAN on insulators without moments, the highest optical frequency at Γ, without any longitudinal shift, was typically 1.3% from the measured one (91 crystals) and the entropy at 298 K 1.2% (62), with nine in ten within about 6 and 4%, but one soft polar mode was 30% too low."}, "notes": ["The force constants are from frozen waves at 4 distinct wavevectors, on a superlattice that is at least 11 Å across.", "The LO–TO splitting is from Born charges and ε∞ found by perturbation theory with r²SCAN.", "The optical frequencies at Γ are without the shift of the longitudinal modes.", "The sums over the modes are given whether or not the crystal survives to each temperature, and leave out anharmonicity and thermal expansion.", "An instability between the calculated wavevectors could be missed, as could a weak one to a uniform strain.", "The Debye temperature is that of a Debye spectrum with the same mean frequency, and can lie far from the usual one, which rests on the sound waves.", "The dispersion's lines are in the reciprocal axes of the conventional cell, and run from Γ up to the wave that doubles the primitive cell. A point with * is interpolated, which is least sure for the lowest branches, and can make a real mode imaginary. At ζ = 0 the longitudinal modes have their shift for that direction.", "Wavevectors q are in the reciprocal axes of the conventional cell. After ≡ comes the shortest equivalent one.", "The remaining notes are on the crystal's structure and ground state.", "The gap in r²SCAN is typically 20 to 30% too narrow, by our tests."], "structure": {"cell": {"a": 9.249, "c": 7.129}, "sites": [["In", "3a", 0, 0, 0], ["Al", "9d", 0.556, 0, 0], ["B", "3b", 0, 0, 0.5], ["B", "9e", 0.446, 0, 0.5], ["O", "9e", 0.5932, 0, 0.5], ["O", "9e", 0.8513, 0, 0.5], ["O", "18f", 0.0324, 0.2145, 0.1828]], "relaxed_in": "r²SCAN", "starting_structure": "a calculated one from the Alexandria database"}, "values": {"has_imaginary_modes": false, "highest_frequency_cm-1": 1465, "optical_frequencies_at_gamma_cm-1": [117, 131, 131, 229, 237, 237, 245, 266, 266, 268, 290, 312, 312, 330, 334, 334, 373, 373, 381, 389, 389, 403, 430, 430, 473, 494, 494, 500, 500, 509, 535, 535, 561, 611, 611, 657, 666, 670, 683, 683, 714, 714, 755, 755, 767, 983, 994, 994, 1023, 1284, 1284, 1298, 1299, 1299, 1343, 1343, 1354], "highest_longitudinal_frequency_at_gamma_cm-1": 1453, "frequencies_at_zone_boundary_cm-1": {"q = (1/2, 0, 1/2)": [97, 100, 144, 169, 183, 190, 219, 219, 248, 256, 271, 277, 284, 308, 308, 317, 325, 331, 334, 360, 365, 393, 396, 405, 416, 421, 423, 467, 482, 486, 496, 502, 512, 522, 526, 550, 611, 634, 640, 674, 688, 696, 702, 711, 739, 739, 756, 797, 984, 998, 1008, 1024, 1279, 1293, 1301, 1311, 1324, 1328, 1369, 1393], "q = (0, 1/2, 1) ≡ (1/2, 1/2, 0)": [103, 115, 136, 154, 192, 209, 222, 237, 247, 260, 276, 289, 293, 308, 313, 335, 344, 351, 359, 359, 384, 385, 400, 407, 414, 427, 429, 438, 459, 482, 488, 492, 501, 508, 523, 537, 621, 630, 641, 676, 685, 689, 709, 712, 723, 744, 764, 781, 999, 1003, 1007, 1029, 1266, 1271, 1274, 1313, 1334, 1341, 1357, 1465], "q = (0, 0, 3/2) ≡ (0, 1, 1/2)": [119, 135, 135, 207, 207, 221, 221, 226, 268, 268, 284, 288, 288, 294, 304, 304, 364, 366, 372, 372, 385, 393, 393, 400, 400, 416, 434, 444, 450, 450, 485, 485, 513, 541, 541, 543, 622, 622, 655, 675, 675, 694, 717, 717, 723, 723, 761, 770, 992, 1014, 1014, 1038, 1258, 1258, 1283, 1283, 1286, 1368, 1427, 1427]}, "dispersion_cm-1": {"(ζ, 0, 0)": {"ζ = 0": [0, 0, 0, 117, 131, 145, 229, 237, 238, 245, 266, 267, 268, 290, 312, 313, 330, 334, 343, 373, 376, 381, 389, 393, 403, 430, 433, 473, 494, 499, 500, 509, 532, 535, 561, 591, 611, 633, 657, 666, 670, 683, 684, 714, 719, 755, 763, 767, 983, 994, 995, 1023, 1284, 1298, 1299, 1299, 1343, 1343, 1354, 1453], "ζ = 3/4*": [113, 119, 132, 142, 190, 215, 218, 227, 244, 262, 271, 291, 293, 308, 318, 341, 346, 350, 354, 357, 370, 385, 393, 410, 421, 426, 435, 446, 463, 470, 483, 490, 505, 518, 524, 554, 604, 628, 637, 676, 680, 699, 704, 715, 729, 746, 754, 792, 990, 1005, 1010, 1030, 1258, 1274, 1283, 1301, 1310, 1360, 1370, 1461], "ζ = 3/2": [103, 115, 136, 154, 192, 209, 222, 237, 247, 260, 276, 289, 293, 308, 313, 335, 344, 351, 359, 359, 384, 385, 400, 407, 414, 427, 429, 438, 459, 482, 488, 492, 501, 508, 523, 537, 621, 630, 641, 676, 685, 689, 709, 712, 723, 744, 764, 781, 999, 1003, 1007, 1029, 1266, 1271, 1274, 1313, 1334, 1341, 1357, 1465]}, "(ζ, ζ, 0)": {"ζ = 0": [0, 0, 0, 117, 131, 145, 229, 237, 238, 245, 266, 267, 268, 290, 312, 313, 330, 334, 343, 373, 376, 381, 389, 393, 403, 430, 433, 473, 494, 499, 500, 509, 532, 535, 561, 591, 611, 633, 657, 666, 670, 683, 684, 714, 719, 755, 763, 767, 983, 994, 995, 1023, 1284, 1298, 1299, 1299, 1343, 1343, 1354, 1453], "ζ = 1/3*": [89, 103, 131, 144, 172, 205, 221, 237, 255, 266, 267, 276, 289, 311, 311, 331, 335, 351, 353, 360, 366, 371, 400, 401, 415, 425, 442, 443, 468, 477, 487, 502, 513, 517, 531, 559, 621, 626, 645, 674, 683, 687, 696, 716, 722, 747, 763, 778, 990, 1001, 1011, 1025, 1274, 1276, 1281, 1311, 1335, 1340, 1356, 1462], "ζ = 1/2": [103, 115, 136, 154, 192, 209, 222, 237, 247, 260, 276, 289, 293, 308, 313, 335, 344, 351, 359, 359, 384, 385, 400, 407, 414, 427, 429, 438, 459, 482, 488, 492, 501, 508, 523, 537, 621, 630, 641, 676, 685, 689, 709, 712, 723, 744, 764, 781, 999, 1003, 1007, 1029, 1266, 1271, 1274, 1313, 1334, 1341, 1357, 1465]}, "(0, 0, ζ)": {"ζ = 0": [0, 0, 0, 131, 131, 131, 230, 237, 237, 248, 266, 266, 268, 300, 312, 312, 334, 334, 337, 373, 373, 389, 389, 403, 418, 430, 430, 489, 494, 494, 500, 500, 526, 535, 535, 561, 611, 611, 657, 666, 683, 683, 714, 714, 743, 755, 755, 855, 983, 994, 994, 1023, 1284, 1284, 1298, 1299, 1299, 1343, 1343, 1354], "ζ = 3/4*": [119, 120, 130, 143, 181, 199, 234, 237, 256, 265, 268, 276, 284, 285, 308, 309, 334, 352, 352, 357, 366, 392, 394, 405, 408, 440, 452, 463, 475, 479, 480, 497, 500, 501, 527, 545, 588, 630, 630, 682, 684, 704, 706, 717, 732, 748, 752, 822, 987, 1002, 1004, 1028, 1262, 1268, 1292, 1303, 1319, 1349, 1355, 1442], "ζ = 3/2": [119, 135, 135, 207, 207, 221, 221, 226, 268, 268, 284, 288, 288, 294, 304, 304, 364, 366, 372, 372, 385, 393, 393, 400, 400, 416, 434, 444, 450, 450, 485, 485, 513, 541, 541, 543, 622, 622, 655, 675, 675, 694, 717, 717, 723, 723, 761, 770, 992, 1014, 1014, 1038, 1258, 1258, 1283, 1283, 1286, 1368, 1427, 1427]}}, "density_of_states": {"bin_width_cm-1": 100, "percent_of_modes": [1, 7, 15, 16, 14, 8, 10, 10, 0, 2, 4, 0, 5, 6, 2]}, "mean_frequency_cm-1": 589, "mean_frequency_by_element_cm-1": {"In": 143, "Al": 427, "B": 918, "O": 557}, "debye_temperature_of_the_mean_frequency_K": 1130, "widest_gap_cm-1": 213, "branch_groups": [{"branches": 39, "range_cm-1": [0, 657], "kinetic_energy_percent": {"O": 62, "Al": 22}}, {"branches": 9, "range_cm-1": [666, 855], "kinetic_energy_percent": {"O": 63, "B": 32}}, {"branches": 3, "range_cm-1": [983, 1015], "kinetic_energy_percent": {"O": 97}}, {"branches": 1, "range_cm-1": [1023, 1038], "kinetic_energy_percent": {"O": 97}}, {"branches": 8, "range_cm-1": [1251, 1465], "kinetic_energy_percent": {"B": 71, "O": 29}}], "zero_point_energy_meV_per_atom": 109.5, "vibrational_free_energy_meV_per_atom": {"50 K": 110, "100 K": 109, "200 K": 105, "298 K": 96, "600 K": 40, "1000 K": -84}, "vibrational_entropy_J_per_K_mol_atoms": {"50 K": 0.3, "100 K": 1.8, "200 K": 6.5, "298 K": 11.4, "600 K": 23.8, "1000 K": 35.0}, "isochoric_heat_capacity_J_per_K_mol_atoms": {"50 K": 0.9, "100 K": 3.8, "200 K": 10.2, "298 K": 14.4, "600 K": 20.6, "1000 K": 23.1}, "isochoric_specific_heat_at_298_K_J_per_g_K": 0.67, "mean_on_site_force_constant_N_per_m": {"In": 182, "Al": 327, "B": 645, "O": 385}, "rms_displacement_along_one_axis_at_298_K_Å": {"In": 0.067, "Al": 0.057, "B": 0.062, "O": 0.068}, "rms_displacement_along_one_axis_at_0_K_Å": {"In": 0.034, "Al": 0.042, "B": 0.049, "O": 0.051}, "rms_displacement_by_axis_at_298_K_Å": {"In": {"c": 0.069, "perpendicular to c": 0.066}, "Al": {"c": 0.059, "perpendicular to c": 0.055}, "B": {"c": 0.07, "perpendicular to c": 0.057}, "O": {"c": 0.076, "perpendicular to c": 0.064}}}, "ground_state": {"method": "r²SCAN", "program": "dft", "energy_above_hull_meV_per_atom": 10, "magnetic_order": "none"}, "notes_on_the_results": {"notes": ["The zone's boundary is listed only where a wave doubles the cell. The softest mode there has 79% of its kinetic energy on In and 14% on O. In moves furthest."]}, "run_times": {"this_property": ["r²SCAN single point, 27 runs (20 atoms, 4×4×4 k-mesh): 10 to 19 s each on 4 vCPUs (AMD EPYC), summing to 6.0 min.", "r²SCAN single point, 75 runs (40 atoms, 32 k-points): 7 to 15 s each on 16 vCPUs (AMD EPYC), summing to 14 min.", "r²SCAN DFPT permittivity and Born charges with their ground state (20 atoms, 4×4×4 k-mesh, further k-points of its own for the field's response): 8 s on 16 vCPUs (AMD EPYC).", "phonopy, phonon spectrum and thermal properties from given force constants (20 atoms): 4 s on 4 vCPUs (AMD EPYC).", "phonopy, phonon density of states from given force constants (20 atoms): 2 s on 4 vCPUs (AMD EPYC).", "phonopy, phonon dispersion from given force constants (20 atoms): 1 s on 4 vCPUs (AMD EPYC).", "Together these used 4.1 vCPU-hours."]}}